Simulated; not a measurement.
{"subject": "A step of wet etching: the Si–N bond of Si(NHSiH₃)₂(NH₂)–NH₂, attacked in water by OH⁻ with N(CH₃)₄⁺, with 3 further water molecules", "context": "The cluster is a free molecule that stands for one site of silicon nitride, with no lattice to hold it. The etchant is met in concentrated TMAH. Clusters and etchants are crossed systematically, so this needn't be a workable etch, and one step's rate isn't a film's etch rate.", "cluster_smiles": "N[Si:1](N[SiH3])(N[SiH3])[NH2:2]", "etchant_smiles": "[OH-:3].C[N+](C)(C)C", "numbered_atoms": "1 is the centre, 2 leaves it, and 3 or an atom like it attacks. Protons on N, O, S and halogens are free to move, so the names are of the starting forms.", "total_charge": 0, "method": {"search": "A learned potential (OrbMol-v2), with a correction for the solvent that we fitted to DFT, searched at random for the complexes, intermediates and saddles, with protons passing directly or by way of the other molecules. It kept only paths on which the named etchant breaks the named bond, though a water may bind the centre too, and which leave the cluster's other bonds whole. So an attack by another of the molecules, on another bond or on a capping group may be faster. Most of that search ran on a quicker network that we taught to copy the potential, which then refined the lowest. All structures are closed shells, so no path by way of radicals, or of the solid's own electrons and holes, was searched.", "structures_and_vibrations": "B3LYP-D4 in PySCF, in a C-PCM continuum of water with SMD's radii (but at least 2 Å for metals), then converged the lowest candidates, followed each saddle downhill to both its ends by relaxations in short steps, and gave the vibrations, by differences of its forces. Its basis is def2-SVP on H to F, and def2-TZVP on heavier atoms without the main groups' f functions, with diffuse functions on N, chalcogens and halogens. Every structure, vibration and energy here is from DFT or beyond. ", "energies": "Final energies are single points by PySCF, in the def2-TZVPD basis with density fitting, in SMD's continuum of water at 25 °C, with SMD18's radii for Br and I and at least 2 Å for each metal. Elements past Kr have def2's scalar-relativistic core potentials, and there is no other relativity, no spin–orbit coupling and no counterpoise correction. The second continuum is C-PCM, with 1.2 times the van der Waals radii (1.32 Å for H, and at least 2.4 Å for metals) and no surface tensions. The values in a vacuum are on the same structures. There most ions with two or more negative charges don't bind their last electrons, which only the basis holds in. CCSD(T) is a composite estimate of its basis limit in a vacuum, with ωB97M-V's solvation energy added: Hartree–Fock in quadruple zeta, MP2's correlation extrapolated from triple and quadruple zeta (both by PySCF), and Psi4's DLPNO-CCSD(T) less its local MP2 in triple zeta, with its normal cut-offs, but for a tight one on pairs and looser ones on triples. The bases are jun-cc-pV(n+d)Z for H, B to F and Al to Cl, cc-pwCVnZ for the d block, and aug-cc-pwCVnZ less its highest diffuse shell for the heavier p block, with core potentials from Cu on. The d block's outer cores and the heavier p block's d shells are correlated, and other cores are frozen. On 14 small reactions of ours, the local approximation was 0.014 eV (0.6% of their mean size) from canonical CCSD(T) on average, and at most 0.04 eV (3%), and bound every complex a little too weakly.", "charges_and_bond_orders": "Charges, Wiberg's bond orders (both in intrinsic atomic orbitals) and frontier levels are ωB97M-V's in SMD. Atoms are numbered by their lines in that point's own structure, and angles are in degrees.", "free_energies": "A free energy adds to each method's energy the zero-point and thermal terms of a rigid rotor and harmonic oscillator, with Grimme's free-rotor entropy for soft modes, at 1 mol/L. Each state is the lowest arrangement that was found for it, with no symmetry number or entropy of conformers, so values are for one bond. Changes of conformer and of hydrogen bonds, the moves of protons away from an intermediate's centre or within the reactants' and products' complexes, and a metal's uptake of water are all taken to be fast.", "barriers_and_rates": "The barrier is the largest rise in free energy along the path, from the separate reactants, their complex, or any intermediate that is reached before that rise's top. B3LYP-D4, with estimated thermal terms, judges which minima off the path are so reached. But where such a minimum seemed deep enough to raise the barrier, and its way in lay within about 30 kJ/mol of that top, ωB97M-V at 25 °C settles it for all methods. Every method's barrier is along the path that is lowest by ωB97M-V, which needn't be its own lowest. Rates are Eyring's, with no tunnelling or recrossing. The continuum is that of pure water at 25 °C at every temperature, which is a rough stand-in for a hot or concentrated bath, and its own entropy is counted in the energy. Bringing molecules together costs a gas's entropy here, so a barrier from the separate reactants probably grows too fast with temperature, by roughly 15 kJ/mol in 100 K, and these rates give no reliable activation energy."}, "known_errors": "These calculations missed their check against measurements, in every method. On 31 measured rates of molecules in water, ωB97M-V's barriers are 13 kJ/mol (17%) off on average, which is over a hundredfold in rate. It orders 49 of 53 clearly different pairs of molecules' rates rightly, but its differences are about as far off as the measured ones are large. Against 19 etch rates of Si, Ge and their compounds, each taken as one site's barrier, it's 27 kJ/mol (30%) off, and orders only 16 of 21 clear pairs rightly, so it doesn't predict selectivities. Its 22 activation energies are 30 kJ/mol (51%) too low on average. No molecule tested an oxidation, fluoride's attack on Si, or any bond of Si or Ge but Si–O, and nothing tested HfO₂, ZrO₂, a low-k film or any III–V compound but AlN. For Si–N bonds, ωB97M-V's barriers are 38 kJ/mol (40%) too low on average against six etch rates of silicon nitride, and they wrongly make it faster than silica in dilute HF. Water's own path also runs in such a bath, so a barrier above water's doesn't mean that this etchant slows the step. In our own tests, three new searches in place of the one, with an earlier and less thorough way of following them up, moved 102 barriers by 4 kJ/mol (6%) on average, 13 of them by over 10, and by at most 26. Converging and vibrating the structures again in a triple-zeta basis on every atom moved 21 smaller cases' barriers by 1.2 kJ/mol (1.4%) on average, and by at most 4. The forces leave out the grid's response. Adding it, on a finer grid, moved 34 structures' free energies by 0.3 kJ/mol on average (0.4% of a typical barrier), and by at most 3.", "separate_reactants": {"about": "The zero of every level is the cluster alone at 1 mol/L, and the etchant together with its waters at 1 mol/L, each in the continuum. That leaves out the coming together of C₄H₁₂N⁺ and OH⁻ from a dilute bath, whose free energy is +6 kJ/mol by ωB97M-V at 1 mol/L, from three waters round each.", "cluster": {"centre": "Si2", "centre's_charge": 1.74, "centre's_neighbours": [{"atoms": "Si2–N3", "group": "NH₂, which leaves", "length_ang": 1.723, "bond_order": 0.78, "charge": -1.05, "hydrogen_bonds_accepted": 0}, {"atoms": "Si2–N1", "group": "NH₂", "length_ang": 1.717, "bond_order": 0.82, "charge": -1.05, "hydrogen_bonds_accepted": 0, "angle_from_the_leaving_atom": 124}, {"atoms": "Si2–N4", "group": "NH(Si)", "length_ang": 1.727, "bond_order": 0.76, "charge": -1.2, "hydrogen_bonds_accepted": 0, "angle_from_the_leaving_atom": 103}, {"atoms": "Si2–N6", "group": "NH(Si)", "length_ang": 1.727, "bond_order": 0.76, "charge": -1.2, "hydrogen_bonds_accepted": 0, "angle_from_the_leaving_atom": 103}], "highest_filled_eV": -9.36, "lowest_empty_eV": 0.837}, "etchant_with_its_waters": {"molecules": "C₄H₁₂N⁺ + OH⁻ + 3 H₂O", "highest_filled_eV": -9.823}}, "mechanism": "associative: the centre takes a new group, and the bond breaks afterwards", "lowest_path_found": [{"point": "the reactants' complex", "molecules": "Si₃H₁₂N₄ + C₄H₁₂N⁺ + OH⁻ + 3 H₂O", "free_energy_at_25_C_kJ_per_mol": {"ωB97M-V": 21.6, "PBE0-D3(BJ)": 17.4, "r²SCAN-D4": 20.6, "LC-ωPBE-D3(BJ)": 19.8, "ωB97M-V in C-PCM": 30.9}, "energy_without_thermal_terms_by_ωB97M-V_kJ_per_mol": -43.8, "centre": "Si2", "centre's_charge": 1.73, "centre's_neighbours": [{"atoms": "Si2–N7", "group": "NH₂, which leaves", "length_ang": 1.732, "bond_order": 0.78, "charge": -1.02, "hydrogen_bonds_accepted": 1}, {"atoms": "Si2–N1", "group": "NH₂", "length_ang": 1.716, "bond_order": 0.82, "charge": -1.04, "hydrogen_bonds_accepted": 0, "angle_from_the_leaving_atom": 122}, {"atoms": "Si2–N3", "group": "NH(Si)", "length_ang": 1.732, "bond_order": 0.74, "charge": -1.17, "hydrogen_bonds_accepted": 1, "angle_from_the_leaving_atom": 105}, {"atoms": "Si2–N5", "group": "NH(Si)", "length_ang": 1.721, "bond_order": 0.78, "charge": -1.19, "hydrogen_bonds_accepted": 0, "angle_from_the_leaving_atom": 104}]}, {"point": "saddle 1", "what": "Between the two ends of its descents, Si2–O16 forms.", "unstable_mode_per_cm": "136i", "that_mode_mostly_changes": ["Si2–O16"], "free_energy_at_25_C_kJ_per_mol": {"ωB97M-V": 50.1, "PBE0-D3(BJ)": 51.8, "r²SCAN-D4": 50.9, "LC-ωPBE-D3(BJ)": 51.6, "ωB97M-V in C-PCM": 51.7}, "energy_without_thermal_terms_by_ωB97M-V_kJ_per_mol": -19.0, "centre": "Si2", "centre's_charge": 1.71, "centre's_neighbours": [{"atoms": "Si2–N7", "group": "NH₂, which leaves", "length_ang": 1.755, "bond_order": 0.74, "charge": -0.99, "hydrogen_bonds_accepted": 1}, {"atoms": "Si2–N1", "group": "NH₂", "length_ang": 1.728, "bond_order": 0.79, "charge": -1.02, "hydrogen_bonds_accepted": 0, "angle_from_the_leaving_atom": 122}, {"atoms": "Si2–N3", "group": "NH(Si)", "length_ang": 1.73, "bond_order": 0.75, "charge": -1.18, "hydrogen_bonds_accepted": 0, "angle_from_the_leaving_atom": 114}, {"atoms": "Si2–N5", "group": "NH(Si)", "length_ang": 1.764, "bond_order": 0.69, "charge": -1.19, "hydrogen_bonds_accepted": 0, "angle_from_the_leaving_atom": 99}, {"atoms": "Si2–O16", "group": "OH", "length_ang": 2.522, "bond_order": 0.16, "charge": -0.93, "hydrogen_bonds_accepted": 2, "angle_from_the_leaving_atom": 80}]}, {"point": "intermediate 1", "what": "an adduct", "molecules": "Si₃H₁₃N₄O⁻ + C₄H₁₂N⁺ + 3 H₂O", "free_energy_at_25_C_kJ_per_mol": {"ωB97M-V": 25.7, "PBE0-D3(BJ)": 25.9, "r²SCAN-D4": 23.5, "LC-ωPBE-D3(BJ)": 26.6, "ωB97M-V in C-PCM": 21.1}, "energy_without_thermal_terms_by_ωB97M-V_kJ_per_mol": -54.0, "centre": "Si2", "centre's_charge": 1.68, "centre's_neighbours": [{"atoms": "Si2–N7", "group": "NH₂, which leaves", "length_ang": 1.86, "bond_order": 0.59, "charge": -0.99, "hydrogen_bonds_accepted": 1}, {"atoms": "Si2–N1", "group": "NH₂", "length_ang": 1.784, "bond_order": 0.69, "charge": -0.98, "hydrogen_bonds_accepted": 1, "angle_from_the_leaving_atom": 90}, {"atoms": "Si2–N3", "group": "NH(Si)", "length_ang": 1.766, "bond_order": 0.71, "charge": -1.17, "hydrogen_bonds_accepted": 0, "angle_from_the_leaving_atom": 95}, {"atoms": "Si2–N5", "group": "NH(Si)", "length_ang": 1.763, "bond_order": 0.71, "charge": -1.17, "hydrogen_bonds_accepted": 0, "angle_from_the_leaving_atom": 91}, {"atoms": "Si2–O8", "group": "OH", "length_ang": 1.852, "bond_order": 0.46, "charge": -0.88, "hydrogen_bonds_accepted": 1, "angle_from_the_leaving_atom": 177}]}, {"point": "saddle 2", "what": "Between the two ends of its descents, H44 moves from O15 to N7.", "unstable_mode_per_cm": "884i", "that_mode_mostly_changes": ["N7–H44", "O15–H44"], "free_energy_at_25_C_kJ_per_mol": {"ωB97M-V": 24.5, "PBE0-D3(BJ)": 22.1, "r²SCAN-D4": 17.7, "LC-ωPBE-D3(BJ)": 24.3, "ωB97M-V in C-PCM": 22.8}, "energy_without_thermal_terms_by_ωB97M-V_kJ_per_mol": -42.1, "note": "By ωB97M-V, with the thermal terms, it lies under a neighbouring minimum, and so is no barrier from that side.", "centre": "Si2", "centre's_charge": 1.7, "centre's_neighbours": [{"atoms": "Si2–N7", "group": "NH₂, which leaves", "length_ang": 1.907, "bond_order": 0.53, "charge": -0.9, "hydrogen_bonds_accepted": 1}, {"atoms": "Si2–N1", "group": "NH₂", "length_ang": 1.785, "bond_order": 0.7, "charge": -0.99, "hydrogen_bonds_accepted": 1, "angle_from_the_leaving_atom": 92}, {"atoms": "Si2–N3", "group": "NH(Si)", "length_ang": 1.758, "bond_order": 0.71, "charge": -1.17, "hydrogen_bonds_accepted": 0, "angle_from_the_leaving_atom": 90}, {"atoms": "Si2–N5", "group": "NH(Si)", "length_ang": 1.758, "bond_order": 0.72, "charge": -1.17, "hydrogen_bonds_accepted": 0, "angle_from_the_leaving_atom": 91}, {"atoms": "Si2–O8", "group": "OH", "length_ang": 1.812, "bond_order": 0.49, "charge": -0.91, "hydrogen_bonds_accepted": 0, "angle_from_the_leaving_atom": 177}], "other_changing_bonds": [{"atoms": "N7–H44", "length_ang": 1.349, "bond_order": 0.4}, {"atoms": "O15–H44", "length_ang": 1.175, "bond_order": 0.47}]}, {"point": "intermediate 2", "what": "an adduct", "molecules": "Si₃H₁₄N₄O + C₄H₁₂N⁺ + OH⁻ + 2 H₂O", "free_energy_at_25_C_kJ_per_mol": {"ωB97M-V": 11.6, "PBE0-D3(BJ)": 13.1, "r²SCAN-D4": 9.2, "LC-ωPBE-D3(BJ)": 11.6, "ωB97M-V in C-PCM": 14.3}, "energy_without_thermal_terms_by_ωB97M-V_kJ_per_mol": -75.0, "centre": "Si2", "centre's_charge": 1.71, "centre's_neighbours": [{"atoms": "Si2–N7", "group": "NH₃, which leaves", "length_ang": 2.038, "bond_order": 0.41, "charge": -0.77, "hydrogen_bonds_accepted": 0}, {"atoms": "Si2–N1", "group": "NH₂", "length_ang": 1.763, "bond_order": 0.73, "charge": -1.0, "hydrogen_bonds_accepted": 1, "angle_from_the_leaving_atom": 86}, {"atoms": "Si2–N3", "group": "NH(Si)", "length_ang": 1.746, "bond_order": 0.73, "charge": -1.18, "hydrogen_bonds_accepted": 0, "angle_from_the_leaving_atom": 88}, {"atoms": "Si2–N5", "group": "NH(Si)", "length_ang": 1.752, "bond_order": 0.73, "charge": -1.18, "hydrogen_bonds_accepted": 0, "angle_from_the_leaving_atom": 88}, {"atoms": "Si2–O8", "group": "OH", "length_ang": 1.763, "bond_order": 0.55, "charge": -0.91, "hydrogen_bonds_accepted": 0, "angle_from_the_leaving_atom": 178}]}, {"point": "saddle 3", "what": "Between the two ends of its descents, Si2–N7 breaks.", "unstable_mode_per_cm": "101i", "that_mode_mostly_changes": ["Si2–N7"], "free_energy_at_25_C_kJ_per_mol": {"ωB97M-V": 13.8, "PBE0-D3(BJ)": 17.8, "r²SCAN-D4": 12.2, "LC-ωPBE-D3(BJ)": 19.7, "ωB97M-V in C-PCM": 11.5}, "energy_without_thermal_terms_by_ωB97M-V_kJ_per_mol": -61.6, "centre": "Si2", "centre's_charge": 1.74, "centre's_neighbours": [{"atoms": "Si2–N7", "group": "NH₃, which leaves", "length_ang": 2.542, "bond_order": 0.18, "charge": -0.82, "hydrogen_bonds_accepted": 0}, {"atoms": "Si2–N1", "group": "NH₂", "length_ang": 1.742, "bond_order": 0.76, "charge": -1.01, "hydrogen_bonds_accepted": 1, "angle_from_the_leaving_atom": 79}, {"atoms": "Si2–N3", "group": "NH(Si)", "length_ang": 1.734, "bond_order": 0.74, "charge": -1.18, "hydrogen_bonds_accepted": 0, "angle_from_the_leaving_atom": 80}, {"atoms": "Si2–N5", "group": "NH(Si)", "length_ang": 1.761, "bond_order": 0.68, "charge": -1.19, "hydrogen_bonds_accepted": 0, "angle_from_the_leaving_atom": 179}, {"atoms": "Si2–O15", "group": "OH", "length_ang": 1.651, "bond_order": 0.74, "charge": -0.92, "hydrogen_bonds_accepted": 0, "angle_from_the_leaving_atom": 82}]}, {"point": "the products' complex", "molecules": "Si₃H₁₀N₃O⁻ + C₄H₁₂N⁺ + NH₃ + 3 H₂O", "free_energy_at_25_C_kJ_per_mol": {"ωB97M-V": -52.0, "PBE0-D3(BJ)": -52.6, "r²SCAN-D4": -55.8, "LC-ωPBE-D3(BJ)": -49.4, "ωB97M-V in C-PCM": -51.4}, "energy_without_thermal_terms_by_ωB97M-V_kJ_per_mol": -116.9, "centre": "Si2", "centre's_charge": 1.74, "centre's_neighbours": [{"atoms": "Si2–N7", "group": "NH₃, which leaves", "length_ang": 4.652, "bond_order": 0, "charge": -0.84, "hydrogen_bonds_accepted": 1}, {"atoms": "Si2–N1", "group": "NH₂", "length_ang": 1.75, "bond_order": 0.72, "charge": -1.02, "hydrogen_bonds_accepted": 1}, {"atoms": "Si2–N3", "group": "NH(Si)", "length_ang": 1.748, "bond_order": 0.7, "charge": -1.2, "hydrogen_bonds_accepted": 0}, {"atoms": "Si2–N5", "group": "NH(Si)", "length_ang": 1.739, "bond_order": 0.71, "charge": -1.19, "hydrogen_bonds_accepted": 0}, {"atoms": "Si2–O14", "group": "O", "length_ang": 1.594, "bond_order": 0.97, "charge": -1.08, "hydrogen_bonds_accepted": 2}]}], "barrier": {"at_25_C_kJ_per_mol": {"ωB97M-V": 50.1, "PBE0-D3(BJ)": 51.8, "r²SCAN-D4": 50.9, "LC-ωPBE-D3(BJ)": 51.6, "ωB97M-V in C-PCM": 51.7}, "range_over_the_methods_kJ_per_mol": 1.7, "that_range_as_percent_of_ωB97M-V's_barrier": 3, "by_ωB97M-V_it_runs": "from the separate reactants to saddle 1", "its_parts_by_ωB97M-V_kJ_per_mol": {"energy_in_a_vacuum": -40.3, "the_continuum": 21.3, "zero_point_energy": 10.3, "thermal_enthalpy": -1.8, "minus_T_times_entropy": 60.6}, "the_same_rise_by_the_structures'_B3LYP-D4_kJ_per_mol": 62.5}, "rates": [{"celsius": 25, "barrier_by_ωB97M-V_kJ_per_mol": 50.1, "log10_of_the_rate_per_second_with_1_mol_per_L_of_etchant_with_its_parts_together": {"ωB97M-V": 4.0, "PBE0-D3(BJ)": 3.7, "r²SCAN-D4": 3.9, "LC-ωPBE-D3(BJ)": 3.7, "ωB97M-V in C-PCM": 3.7}}, {"celsius": 80, "barrier_by_ωB97M-V_kJ_per_mol": 61.4, "log10_of_the_rate_per_second_with_1_mol_per_L_of_etchant_with_its_parts_together": {"ωB97M-V": 3.8, "PBE0-D3(BJ)": 3.5, "r²SCAN-D4": 3.7, "LC-ωPBE-D3(BJ)": 3.6, "ωB97M-V in C-PCM": 3.6}}], "net_reaction": {"about": "That bond's reaction with the neutral reagent, between separate molecules in the continuum with no explicit water, each at 1 mol/L but for water, which is pure. Against eight measured equilibria, ωB97M-V's net reactions are 28 kJ/mol (109%) too favourable for the four in which HF replaces a borate's OH, and 6 (47%) off on average for the rest.", "smiles": "N[Si](N)(N[SiH3])N[SiH3] + O >> N + N[Si](O)(N[SiH3])N[SiH3]", "free_energy_at_25_C_kJ_per_mol": {"ωB97M-V": -49.8, "PBE0-D3(BJ)": -46.9, "r²SCAN-D4": -51.9, "LC-ωPBE-D3(BJ)": -47.0, "CCSD(T)": -48.9, "ωB97M-V in C-PCM": -56.0}, "energy_without_thermal_terms_by_ωB97M-V_kJ_per_mol": -38.3}, "starts_in_the_search": 8446, "series": ["Si–NH₂, with NH₂ or NHSiH₃ on the centre, in which what changes is the number of NHSiH₃ groups on the centre", "Si(NHSiH₃)₂(NH₂)–NH₂ with each etchant"], "structures_ang": {"the separate cluster": ["N -2.078 -1.458 -0.126", "Si -0.740 -0.382 -0.084", "N -0.831 1.268 -0.572", "N 0.408 -1.050 -1.188", "Si 1.712 -0.251 -1.990", "N -0.308 -0.267 1.584", "Si 0.581 0.983 2.375", "H -2.837 -1.350 0.543", "H -2.434 -1.792 -1.020", "H -0.946 1.498 -1.558", "H -1.343 1.936 0.000", "H 0.391 -2.064 -1.290", "H 2.580 0.507 -1.050", "H 2.537 -1.284 -2.667", "H 1.243 0.717 -3.017", "H -0.499 -1.092 2.153", "H 1.868 1.288 1.695", "H -0.177 2.261 2.452", "H 0.874 0.532 3.760"], "the reactants' complex": ["N -0.551 2.409 -3.173", "Si 0.388 1.507 -2.055", "N -0.559 1.582 -0.606", "Si -2.284 1.727 -0.506", "N 0.647 -0.032 -2.781", "Si 1.998 -1.102 -2.665", "N 1.975 2.000 -1.569", "O -0.536 1.071 3.343", "C -1.072 -2.410 -0.547", "N -0.895 -2.564 0.933", "C 0.428 -1.988 1.341", "C -0.942 -4.019 1.294", "C -1.997 -1.840 1.646", "O 2.848 0.717 0.923", "O 1.587 2.357 2.572", "O 0.484 4.045 0.889", "H -0.884 3.341 -2.933", "H -0.338 2.354 -4.167", "H -0.119 1.179 0.223", "H -2.657 1.578 0.924", "H -2.739 3.055 -0.983", "H -3.009 0.692 -1.289", "H -0.145 -0.405 -3.305", "H 2.273 -1.546 -1.275", "H 3.246 -0.473 -3.173", "H 1.697 -2.299 -3.490", "H 2.712 1.982 -2.275", "H 2.038 2.881 -1.058", "H -1.235 1.369 2.744", "H -1.001 -1.347 -0.798", "H -2.054 -2.809 -0.824", "H -0.277 -2.971 -1.051", "H 1.221 -2.533 0.815", "H 0.537 -2.100 2.426", "H 0.449 -0.930 1.064", "H -0.809 -4.112 2.378", "H -1.915 -4.421 0.991", "H -0.132 -4.534 0.764", "H -1.856 -1.967 2.725", "H -1.943 -0.779 1.382", "H -2.956 -2.265 1.329", "H 2.097 2.748 3.296", "H 2.583 1.062 0.042", "H 2.405 1.345 1.576", "H 0.935 3.441 1.566", "H 0.294 1.592 3.059", "H 0.063 3.410 0.280"], "saddle 1": ["N -0.679 1.160 -1.133", "Si -0.487 1.751 0.480", "N 0.523 0.772 1.488", "Si 0.032 -0.060 2.906", "N -2.088 1.406 1.133", "Si -3.229 0.222 0.640", "N -0.402 3.469 0.824", "O 3.222 0.144 -0.822", "C 0.115 -4.236 -1.877", "N -0.021 -2.749 -1.763", "C 0.249 -2.327 -0.349", "C -1.411 -2.340 -2.148", "C 0.963 -2.086 -2.680", "O 0.590 3.852 3.372", "O 2.987 3.327 1.760", "O 1.838 2.264 -0.351", "H -1.508 1.456 -1.645", "H 0.133 1.176 -1.743", "H 1.524 0.811 1.312", "H 1.251 -0.662 3.511", "H -0.583 0.824 3.938", "H -0.935 -1.162 2.660", "H -2.402 2.009 1.893", "H -4.355 0.224 1.613", "H -2.659 -1.148 0.594", "H -3.808 0.475 -0.711", "H 2.539 2.945 0.935", "H -1.283 3.967 0.692", "H 2.657 0.987 -0.660", "H 1.135 -4.516 -1.590", "H -0.083 -4.527 -2.916", "H -0.613 -4.705 -1.204", "H -0.472 -2.828 0.306", "H 0.133 -1.240 -0.279", "H 1.272 -2.622 -0.089", "H -1.489 -1.251 -2.045", "H -1.588 -2.647 -3.186", "H -2.118 -2.837 -1.475", "H 0.749 -2.402 -3.708", "H 1.974 -2.394 -2.386", "H 0.853 -1.000 -2.581", "H 0.330 3.096 3.918", "H 0.148 3.692 2.483", "H 2.606 -0.593 -0.713", "H 2.255 3.490 2.384", "H 1.796 2.845 -1.123", "H 0.338 3.969 0.335"], "intermediate 1": ["N 1.433 -0.005 -1.187", "Si 1.038 1.174 0.092", "N -0.608 1.314 0.717", "Si -1.827 2.446 0.316", "N 2.328 2.076 0.887", "Si 3.060 1.658 2.378", "N 0.850 2.510 -1.189", "O 1.314 -0.164 1.342", "C -3.022 -3.340 -1.210", "N -2.303 -2.203 -0.550", "C -3.163 -1.634 0.538", "C -1.016 -2.697 0.039", "C -2.013 -1.137 -1.565", "O 4.158 0.113 -1.532", "O 3.232 2.681 -2.556", "O -0.203 -1.029 3.320", "H 1.131 0.235 -2.131", "H 1.171 -0.971 -1.003", "H -0.858 0.667 1.463", "H -3.006 2.174 1.185", "H -1.440 3.870 0.532", "H -2.298 2.360 -1.095", "H 2.613 2.962 0.477", "H 3.997 2.773 2.721", "H 3.898 0.426 2.358", "H 2.134 1.537 3.538", "H 0.691 3.450 -0.822", "H 0.132 2.348 -1.897", "H 2.024 -0.777 1.113", "H -3.226 -4.108 -0.454", "H -2.381 -3.744 -2.002", "H -3.959 -2.960 -1.633", "H -2.619 -0.813 1.017", "H -3.374 -2.426 1.265", "H -4.093 -1.266 0.089", "H -1.249 -3.465 0.786", "H -0.405 -3.119 -0.767", "H -0.497 -1.853 0.505", "H -1.384 -1.570 -2.352", "H -2.964 -0.789 -1.983", "H -1.488 -0.317 -1.063", "H 3.166 0.027 -1.359", "H 4.542 0.300 -0.662", "H 2.349 2.633 -2.064", "H 3.689 1.862 -2.277", "H 0.055 -0.505 4.092", "H 0.390 -0.703 2.582"], "saddle 2": ["N 1.340 0.732 -3.538", "Si 0.795 0.248 -1.909", "N -0.030 1.450 -0.927", "Si -1.675 1.889 -1.109", "N 1.018 -1.406 -1.354", "Si 0.037 -2.730 -1.831", "N 2.464 0.759 -1.141", "O -0.823 -0.250 -2.558", "C -2.323 -1.451 1.524", "N -1.217 -1.187 2.500", "C -1.658 -1.582 3.876", "C -0.009 -1.985 2.110", "C -0.875 0.273 2.480", "O 1.309 2.933 1.854", "O 2.539 0.611 1.376", "O 0.486 3.331 -4.009", "H 0.789 2.391 -3.818", "H 0.932 0.237 -4.330", "H 0.505 1.994 -0.253", "H -2.682 0.873 -0.702", "H -1.902 3.058 -0.203", "H -2.052 2.362 -2.473", "H 1.851 -1.632 -0.816", "H -0.072 -2.942 -3.301", "H 0.703 -3.958 -1.292", "H -1.341 -2.751 -1.276", "H 3.239 0.211 -1.523", "H 2.691 1.732 -1.360", "H -0.982 -0.084 -3.495", "H -3.197 -0.859 1.821", "H -2.559 -2.521 1.547", "H -1.985 -1.156 0.526", "H -1.902 -2.651 3.870", "H -0.838 -1.380 4.575", "H -2.541 -0.989 4.142", "H -0.277 -3.049 2.122", "H 0.300 -1.679 1.104", "H 0.789 -1.783 2.834", "H -0.068 0.452 3.198", "H -0.550 0.538 1.468", "H -1.770 0.842 2.758", "H 1.828 3.606 1.391", "H 1.803 2.076 1.697", "H 2.523 0.658 0.202", "H 3.472 0.644 1.631", "H 2.348 0.776 -3.683", "H -0.434 3.350 -3.706"], "intermediate 2": ["N 2.241 -1.500 2.519", "Si 0.835 -0.960 1.603", "N 0.834 0.642 0.908", "Si 0.441 2.083 1.753", "N -0.452 -2.080 1.202", "Si -1.896 -2.271 2.115", "N 1.832 -1.602 -0.055", "O -0.027 -0.348 3.013", "C -3.410 0.844 -2.775", "N -2.198 0.813 -1.895", "C -1.510 2.144 -1.944", "C -1.257 -0.251 -2.374", "C -2.606 0.511 -0.484", "O 2.178 1.351 -1.993", "O 4.301 0.421 1.934", "O 4.015 0.113 -0.677", "H 2.137 -1.591 3.528", "H 2.778 -2.296 2.179", "H 2.934 0.844 -1.520", "H 1.225 2.317 2.996", "H 0.760 3.214 0.832", "H -0.997 2.232 2.106", "H -0.380 -2.664 0.373", "H -2.690 -3.340 1.441", "H -1.679 -2.721 3.517", "H -2.770 -1.070 2.176", "H 2.694 -1.042 -0.260", "H 1.248 -1.542 -0.893", "H 0.169 -0.763 3.861", "H -3.092 1.067 -3.800", "H -4.087 1.624 -2.406", "H -3.897 -0.138 -2.730", "H -2.208 2.910 -1.586", "H -0.626 2.102 -1.300", "H -1.215 2.346 -2.980", "H -0.385 -0.256 -1.713", "H -0.959 -0.018 -3.402", "H -1.773 -1.218 -2.331", "H -1.701 0.463 0.132", "H -3.273 1.307 -0.137", "H -3.124 -0.455 -0.475", "H 2.115 -2.583 0.017", "H 1.219 0.791 -0.024", "H 4.261 0.327 0.932", "H 3.586 -0.193 2.233", "H 4.760 -0.229 -1.191", "H 1.650 0.667 -2.428"], "saddle 3": ["N -1.826 2.866 -1.073", "Si -0.655 1.578 -1.039", "N 0.996 1.971 -0.684", "Si 2.292 1.852 -1.813", "N -0.512 1.178 -2.748", "Si -0.632 -0.379 -3.458", "N -0.871 2.111 1.437", "O -3.686 1.224 2.300", "C 0.501 -2.830 0.610", "N 1.818 -2.204 0.958", "C 2.552 -3.088 1.921", "C 1.589 -0.861 1.583", "C 2.631 -2.038 -0.290", "O -4.366 1.833 -0.189", "O -1.192 0.097 -0.545", "O -2.120 -0.716 1.876", "H -1.976 3.283 -1.992", "H -1.756 3.607 -0.379", "H 1.245 2.315 0.239", "H 2.160 2.763 -2.983", "H 2.509 0.486 -2.352", "H 3.532 2.245 -1.085", "H -0.413 1.951 -3.404", "H -1.997 -0.977 -3.406", "H 0.285 -1.368 -2.832", "H -0.264 -0.261 -4.896", "H -0.595 3.071 1.656", "H -2.637 -1.507 1.672", "H -1.823 1.983 1.800", "H -0.026 -2.166 -0.083", "H 0.692 -3.803 0.144", "H -0.079 -2.954 1.532", "H 2.705 -4.066 1.449", "H 3.516 -2.622 2.156", "H 1.946 -3.191 2.829", "H 1.082 -0.220 0.856", "H 2.562 -0.434 1.852", "H 0.969 -0.994 2.477", "H 2.069 -1.410 -0.989", "H 2.809 -3.029 -0.724", "H 3.582 -1.559 -0.026", "H -4.161 1.600 0.770", "H -3.506 2.168 -0.541", "H -4.391 1.074 2.944", "H -1.474 -0.112 0.379", "H -2.818 0.030 2.095", "H -0.266 1.503 1.994"], "the products' complex": ["N 3.254 0.353 0.514", "Si 1.735 0.943 -0.125", "N 1.932 2.299 -1.211", "Si 3.201 2.670 -2.311", "N 1.201 -0.351 -1.157", "Si 0.645 -0.246 -2.779", "N 1.130 -3.670 -0.059", "O -0.720 3.476 0.951", "C -2.802 0.406 1.896", "N -2.829 -0.304 0.575", "C -1.807 -1.402 0.578", "C -2.510 0.667 -0.521", "C -4.190 -0.886 0.348", "O 0.767 1.340 1.078", "O 2.536 -2.084 1.807", "O 0.697 -0.362 3.126", "H 3.961 0.078 -0.168", "H 3.700 0.937 1.222", "H 1.236 3.034 -1.078", "H 4.027 1.452 -2.502", "H 2.678 3.109 -3.633", "H 4.099 3.759 -1.831", "H 1.167 -1.280 -0.740", "H -0.449 0.743 -2.968", "H 1.713 0.131 -3.746", "H 0.129 -1.584 -3.175", "H 0.132 -3.482 -0.175", "H -0.157 4.201 1.255", "H 1.203 -4.619 0.314", "H -1.804 0.831 2.042", "H -3.558 1.200 1.877", "H -3.029 -0.320 2.685", "H -2.052 -2.104 1.383", "H -0.822 -0.956 0.741", "H -1.838 -1.907 -0.395", "H -3.250 1.476 -0.495", "H -2.556 0.136 -1.478", "H -1.502 1.060 -0.351", "H -4.190 -1.404 -0.618", "H -4.408 -1.591 1.159", "H -4.922 -0.069 0.344", "H 0.696 0.299 2.372", "H -0.130 2.652 0.996", "H 2.033 -2.604 1.124", "H 2.832 -1.258 1.340", "H 1.529 -3.702 -1.001", "H 1.293 -1.066 2.791"]}, "run_times": ["search by a learned potential (OrbMol-v2) plus a model of solvation (47 atoms): 1,317 s on 32 vCPUs (Intel Xeon).", "convergence of saddles, with the descents to their ends, by B3LYP-D4 in C-PCM water, in PySCF, 3 runs (47 atoms): 2,279 to 2,915 s each on 16 vCPUs (AMD EPYC, Intel Xeon).", "relaxation of the lowest candidates by B3LYP-D4 in C-PCM water, in PySCF, 4 runs (47 atoms): 771 to 1,914 s each on 16 vCPUs (AMD EPYC, Intel Xeon).", "vibrations by B3LYP-D4 in C-PCM water, in PySCF, 14 runs (47 atoms): 1,290 to 4,030 s each on 32 vCPUs (AMD EPYC, Intel Xeon).", "search by a learned potential (OrbMol-v2) plus a model of solvation, 3 runs (18 to 28 atoms): 270 to 2,044 s each on 16 vCPUs (AMD EPYC).", "relaxation of the lowest candidates by B3LYP-D4 in C-PCM water, in PySCF, 3 runs (18 to 28 atoms): 179 to 419 s each on 8 vCPUs (AMD EPYC).", "vibrations by B3LYP-D4 in C-PCM water, in PySCF, 3 runs (18 to 28 atoms): 224 to 659 s each on 16 vCPUs (AMD EPYC).", "search by a learned potential (OrbMol-v2) plus a model of solvation, 2 runs (3 to 4 atoms): 10 to 14 s each on 4 vCPUs (AMD EPYC).", "relaxation of the lowest candidates by B3LYP-D4 in C-PCM water, in PySCF, 2 runs (3 to 4 atoms): 17 to 19 s each on 4 vCPUs (AMD EPYC, Intel Xeon).", "vibrations by B3LYP-D4 in C-PCM water, in PySCF, 2 runs (3 to 4 atoms): 7 to 12 s each on 4 vCPUs (AMD EPYC).", "def2-TZVPD single points in PySCF, in four functionals in SMD water, and in ωB97M-V also in C-PCM and a vacuum, 7 runs (47 atoms): 1,000 to 1,541 s each on 16 vCPUs (AMD EPYC, Intel Xeon).", "def2-TZVPD single points in PySCF, in four functionals in SMD water, and in ωB97M-V also in C-PCM and a vacuum, 5 runs (3 to 28 atoms): 14 to 758 s each on 4 vCPUs (AMD EPYC)."]}